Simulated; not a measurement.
{"formula": "Sn3N4", "space_group": "Fd-3m", "property": "the gap in a hybrid that is tuned to an exact condition in this crystal", "method": {"name": "an optimally tuned hybrid, starting from the crystal as relaxed in r²SCAN", "program": "Our DFT code; Quantum ESPRESSO 7.5 and the patched development version 8.0dev_s227 for the tuning; Wannier90 4.0.3", "run_in": "an optimally tuned hybrid with spin–orbit coupling", "in_general": "It is a PBE-based variant of Wing et al.'s hybrid (arXiv:2012.03278). Exact exchange has a share 1/ε∞ at long range. At short range it is tuned until removing an electron from a valence Wannier function costs its level's depth. Elements beyond Ni bring spin–orbit coupling. On 16 simple solids' measured cells, ours missed measured gaps by 0.13 eV on average, 0.4 at worst, allowing for omitted zero-point motion. Quantum ESPRESSO gives the energies, Wannier90 the function, pydefect the images' term and our DFT code the bands. Our own scripts find the share and the function's level and spread, and take spin–orbit coupling and off-mesh edges from a simpler hybrid.", "caveats": ["With r²SCAN's permittivity in place of a hybrid's, this version's gaps lay 0.1 eV under the published method's on average in 16 solids, and 0.3 eV under at most."]}, "notes": ["The crystal as relaxed in r²SCAN was calculated, with no atom moved, in a hybrid based on PBE whose share of exact exchange changes smoothly with the distance between electrons, from one value to another, and is half-way at 1.3 Å. That distance, set by a range parameter of 0.2 per bohr, is held fixed. Quantum ESPRESSO and Wannier90 tuned the share, and our DFT code gave the bands."], "caution": "Some of these results are doubtful; see the notes after them.", "structure": {"origin_choice": 2, "cell": {"a": 9.037}, "sites": [["Sn", "8a", 0.125, 0.125, 0.125], ["Sn", "16d", 0.5, 0.5, 0.5], ["N", "32e", 0.259, 0.259, 0.259]], "relaxed_in": "r²SCAN", "starting_structure": "a calculated one from the Materials Project"}, "values": {"band_gap_by_the_optimally_tuned_hybrid_in_eV": 1.56, "excess_of_the_least_direct_gap_over_the_band_gap_by_the_optimally_tuned_hybrid_in_eV": 0, "tuned_share_of_exact_exchange_at_short_range_in_%": 16.3, "spread_of_the_Wannier_function_that_it's_tuned_on_in_Å²": 1.73}, "notes_on_the_results": {"notes": ["At long range the share is 13.8%, the inverse of the electronic permittivity, which by perturbation theory in r²SCAN is 7.25.", "The share at short range was tuned on a Wannier function of the topmost isolated valence bands (12 per formula unit), the one whose mean level was highest in a first trial. Its centre is at N, and its spread is 1.73 Å². The functions were made from r²SCAN's bands, with a GGA's pseudopotentials, remade without their model core charges. The share is tuned on the valence bands above a separation of 0.5 eV, and with another choice of bands the share, and so the gap, may be appreciably different.", "In exact theory, taking an electron out of the highest filled level costs just that level's depth. A solid's bands are too spread out to show whether a hybrid obeys this, so it is asked of the function. In a cell of 56 atoms, with 0.32 eV added for the hole's periodic images, taking the electron out cost 0.04 eV more than the depth at a share of 15%, and 0.29 eV less than the depth at a share of 26%. A straight line through those gives the tuned share, 16.3%. An error of a tenth in the images' term would move that by 1.0 points.", "Band gap in the tuned hybrid, with spin–orbit coupling: 1.56 eV, direct, at Γ. Without the coupling the band gap is 1.55 eV."], "on_the_method": {"caveats": ["The functions were made from r²SCAN's bands, with a GGA's pseudopotentials, remade without their model core charges. The share is tuned on the valence bands above a separation of 0.5 eV, and with another choice of bands the share, and so the gap, may be appreciably different."]}}, "run_times": {"this_calculation": ["Our DFT code, r²SCAN DFPT permittivity and Born charges with their ground state (14 atoms, 5×5×5 k-mesh, 7×7×7 k-mesh for the density and further k-points of its own for the field's response): 28 s on 4 vCPUs (AMD EPYC 9R05).", "pydefect, image-charge correction: 2 s on 4 vCPUs (AMD EPYC).", "Our DFT code, PBE-based global hybrid single point (14 atoms, 5×5×5 k-mesh): 32 s on 16 vCPUs (Intel Xeon).", "Our DFT code, PBE-based global hybrid single point with band energies (14 atoms, 5×5×5 k-mesh, bands at 4 k-points): 93 s on 16 vCPUs (Intel Xeon).", "Our DFT code, range-separated hybrid single point (14 atoms, 5×5×5 k-mesh): 46 s on 16 vCPUs (Intel Xeon).", "Our DFT code, r²SCAN+SOC single point with band energies (14 atoms, 4×4×4 k-mesh, with a search for the band edges over many further k-points): 31 s on 4 vCPUs (Intel Xeon).", "Our DFT code, PBE-based global hybrid+SOC single point (14 atoms, 5×5×5 k-mesh): 7.3 min on 16 vCPUs (Intel Xeon).", "Our DFT code, PBE-based global hybrid+SOC single point with band energies (14 atoms, 5×5×5 k-mesh, bands at 1 k-point): 2.5 min on 32 vCPUs (Intel Xeon)."]}}